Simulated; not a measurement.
{"formula": "TaMoN", "space_group": "P4/nmm", "property": "dilute substitutional solute", "of": {"solute": "Cu"}, "method": {"name": "r²SCAN supercell, relaxed in a fixed cell and corrected for its strain", "program": "dft", "known_error": "In pure non-magnetic metals, plain r²SCAN missed 22 measured heats of solution by 0.13 eV on average and up to 0.5, 32 changes of volume by 0.6 Å³ and up to 3.8, with transition metals' the worst, and 18 bindings with a vacancy by 0.07 eV and up to 0.2, and all three heats at saturation were 0.3 to 0.7 eV too high; no compound was checked."}, "notes": ["One atom of Cu took the place of one of Ta or Mo or N in a supercell of 60 atoms that repeats every 9.7 Å, and the atoms were relaxed in the fixed cell. Each of three unlike sites was calculated.", "The values leave out spin–orbit coupling."], "structure": {"origin_choice": 2, "cell": {"a": 3.077, "c": 7.813}, "sites": [["Ta", "2c", 0.25, 0.25, 0.1663], ["Mo", "2c", 0.25, 0.25, 0.597], ["N", "2c", 0.25, 0.25, 0.8768]], "relaxed_in": "r²SCAN", "starting_structure": "a measured one from the Crystallography Open Database"}, "values": {"replaces": "Ta", "heat_of_solution_from_its_element_eV": 1.09, "chemical_potential_of_the_replaced_atom_for_that_heat_from_its_element_eV": -1.63, "heat_of_solution_at_saturation_eV": 1.09, "change_of_volume_Å3_per_solute_atom": 0.0}, "ground_state": {"method": "r²SCAN", "program": "dft", "energy_above_hull_meV_per_atom": 19, "magnetic_order": "none"}, "notes_on_the_results": {"notes": ["Its heat of solution on Ta is 1.09 eV, counted from fcc Cu (space group Fm-3m). That is for the growth of the host that favours the solute most, with a chemical potential, counted from the element at 0 K, of −1.63 eV for Ta, in equilibrium with elemental Mo, solid TaN from the Materials Project and solid Mo₅N₆ (structure by analogy). The heat would be 1.66 eV on Mo and 4.63 eV on N, in the growth that favours each. So those differences needn't be site preferences. The Cu prefers the site of Ta to that of Mo by 0.57 eV where the host is grown poorest in Ta or Mo, and the site of Mo to that of Ta by 0.47 eV where it is poorest in N. None of the compounds of Cu that were calculated would form first in that growth, so the heat at saturation is the same. The higher the heat at saturation, the less dissolves.", "With the Cu on Ta, relaxing moves the nearest atoms: 5 N by 0.09 Å outwards on average. The Cu ends 0.48 Å off the site, and as nearest neighbours has 5 N at 2.42 to 2.80 Å and 5 Mo at 2.61 to 2.87 Å. By the cell's stress and the host's bulk modulus, each atom of Cu would hardly change the crystal's volume, by 0.0 Å³. The Cu has next to no moment.", "On Mo the Cu would change the volume by −2.5 Å³, and has 1 N at 2.30 Å and 4 Mo at 2.64 Å. On N it would change the volume by +10.9 Å³, and has 5 Ta at 2.33 Å and 1 Mo at 2.43 Å.", "No site between the atoms was calculated. Each cell was relaxed again after the Cu had been pushed 0.3 Å off its place, so that no symmetry could hold it. That gained no more than 0.02 eV. A lower form may still have been missed. Zero-point motion and the entropy of vibrations are left out."]}, "run_times": {"this_property": ["Choice of a supercell: 3 s on 16 vCPUs (AMD EPYC).", "r²SCAN single point (6 atoms, 2,000 k-points): 20 s on 4 vCPUs (Intel Xeon 6975P-C).", "r²SCAN single point, 2 runs (6 atoms, 2,000 k-points): 19 to 21 s each on 4 vCPUs (AMD EPYC).", "r²SCAN single point, 6 runs (60 atoms): from 37 s (3×3×3 k-mesh, spin-polarised) to 1.7 min (200 k-points) on 16 vCPUs (AMD EPYC), summing to 6.7 min.", "r²SCAN relaxation in a fixed cell, 9 runs (60 atoms, 3×3×3 k-mesh): from 23 s (4 steps) to 86 s (6 steps) on 16 vCPUs (AMD EPYC), summing to 7.3 min.", "Together these used 3.8 vCPU-hours.", "Its runs, timed or not, include those on the perfect crystal, but not any shared ones behind its elements' energies and its competing phases."]}}